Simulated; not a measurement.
{"material": "amorphous SiO₂/largely crystalline HfO₂ with an oxide layer of 75% Mg and 25% Y", "family": "dipole layers between amorphous silica and largely crystalline hafnia", "design": {"dopant": "Mg", "codopant": "Y", "share": 25}, "added_cations_1e14_per_cm2": {"Mg": 5.44, "Y": 1.81}, "method": "Learned potentials made this structure. NEP89 quenched the two films, and PET-MAD relaxed them, and then, with every mass set to 25 u, melted the middle of the stack at 5000 K, held it at 3200 K for 4.5 ps, cooled it to 1400 K in 9 ps and then to 100 K, and relaxed it. r²SCAN at 500 eV (PAW, Γ point, dipole correction) then relaxed it for up to 12 steps, towards 0.12 eV/Å. Atoms tagged 0 stayed where the potentials put them, and those tagged 2 moved as one body. The undoped stacks' and crystalline oxides' values were calculated beforehand in the DFT code, with the same PAW files. A threshold shift is the vacuum step of a blank, which is the same stack with a layer of HfO₂, less this stack's.", "check_against_measurements": "This method missed its check: for six elements, differences between mean shifts were 0.32 V off, where 0.25 was allowed and predicting no change gives 0.44. That supports a large change's direction, and not its size. The other quantities are unchecked. Measured with Y alone, in other stacks: −0.14 V for 0.1 nm of its oxide, and −0.22 V for 0.7 nm (Zheng et al., IEEE Transactions on Electron Devices, 2022).", "limits": "There is no silicon channel, gate metal or fixed charge, and the layer was put at the interface by hand. The potentials have no explicit long-range electrostatics. PET-MAD's energies favour large dipoles more than r²SCAN's do, so it probably exaggerates differences between layers. The slab's free faces can set its gap. The melt's height is fixed by an assumed volume for each oxide, which the added thickness mostly repeats.", "note": "This is one small glass. Its step scatters from glass to glass by 0.6 to 1.2 V, depending on the layer, so only the mean of many is a prediction. A state's shares are as the DFT code divides it among the atoms, and another division would give other shares.", "zero_of_the_shifts": "The blank only adds HfO₂ to HfO₂, which should shift nothing, yet its vacuum step lies 0.26 ± 0.05 V from that of the stack with no layer, for an unknown cause. So the zero of these shifts is unsure by about that much, and those from the blank were mostly more negative than the measured ones.", "threshold_shift_of_all_cells_V": {"mean": -0.3, "standard_error": 0.068, "cells": 128, "mean_from_the_stack_with_no_layer": -0.035}, "r2SCAN": {"vacuum_step_hafnia_less_silica_eV": 0.381, "slab_gap_eV": 3.429, "highest_filled_state_shares": {"O": 0.96, "Si": 0.0, "Hf": 0.04, "Mg": 0.0, "Y": 0.0}, "lowest_empty_state_shares": {"O": 0.64, "Si": 0.34, "Hf": 0.01, "Mg": 0.01, "Y": 0.01}, "threshold_shift_V": -2.026, "largest_force_left_eV_per_angstrom": 0.041, "dopants": {"Mg": {"effective_coordination_number": 4.21, "oxygen_bond_angstrom": 2.005, "share_of_its_oxygens_on_Si": 0.5, "share_of_its_oxygens_on_Hf": 0.75}, "Y": {"effective_coordination_number": 5.88, "oxygen_bond_angstrom": 2.246, "share_of_its_oxygens_on_Si": 0.85, "share_of_its_oxygens_on_Hf": 0.31}}, "Si_O_Si_bridges": 37, "oxygens_on_one_Si": 21, "O_O_bonds": 0}, "structure_from_the_learned_potentials": {"cell_angstrom": [10.5, 10.5, 28.0], "elements": "O O O O O O Si Si Si O O O Si O Si Si Si Si O O O O O Si O O O Si O O Si O O O Si O O O Si O O Si O O O O O Si Si O Si O O O O O Si O O Si O Si O Si Si Si O O Si O O O O Hf Hf O Hf Hf O O Hf O O O Hf O O O O O O O Hf O Hf O O O O O Hf Hf O O O Hf Hf Hf O Hf O Hf O O O Hf O Hf O O O O O Hf O O O O O Hf O O Hf O Hf O O O Hf O O Hf Hf O O O Mg O O O Mg Mg O O Y Y Mg O O Mg Mg", "tags": "11001100000011010001100001110101101101101100000100001011100001010101011112222112122221212122212121222122211211112112121221211112221211111111221211111111111111111", "positions_angstrom": [[0.545, 7.26, 11.344], [0.439, 4.627, 12.99], [2.245, 6.961, 5.815], [9.739, 0.756, 5.028], [4.177, 1.136, 12.663], [7.699, 10.439, 9.577], [4.377, 3.445, 6.596], [8.325, 4.834, 6.377], [2.793, 5.748, 6.744], [3.972, 4.904, 5.964], [1.731, 2.239, 8.667], [9.006, 8.667, 5.356], [10.383, 7.036, 16.237], [3.949, 6.822, 14.229], [6.05, 4.673, 8.605], [8.567, 0.969, 13.547], [5.438, 9.182, 6.433], [8.047, 7.608, 6.153], [8.058, 1.578, 6.799], [2.872, 3.53, 12.615], [3.813, 8.084, 10.129], [2.16, 9.079, 7.566], [0.265, 2.458, 6.605], [9.608, 6.411, 8.388], [4.755, 3.789, 8.157], [6.524, 4.302, 10.125], [1.422, 9.457, 12.353], [0.425, 8.848, 11.249], [3.973, 8.956, 5.758], [9.992, 1.266, 9.792], [6.451, 1.424, 6.677], [7.77, 4.773, 12.478], [5.463, 3.482, 12.372], [10.213, 9.863, 7.236], [8.888, 0.395, 10.605], [8.466, 1.296, 11.922], [1.187, 9.284, 5.158], [5.677, 6.283, 8.954], [4.226, 2.68, 13.079], [9.506, 5.06, 7.49], [9.218, 5.968, 9.87], [1.282, 3.312, 12.363], [5.422, 9.258, 8.076], [1.712, 4.614, 7.215], [3.032, 2.526, 6.483], [6.487, 8.022, 6.026], [5.645, 2.652, 5.965], [4.379, 7.185, 9.035], [9.346, 2.083, 5.939], [3.34, 6.514, 8.056], [2.411, 8.58, 6.03], [6.914, 4.845, 7.224], [7.08, 0.348, 13.841], [8.411, 7.38, 7.762], [0.955, 9.353, 9.738], [9.433, 9.493, 11.22], [0.952, 1.967, 10.049], [0.404, 7.352, 8.159], [8.251, 6.157, 5.44], [1.647, 2.975, 7.238], [6.047, 0.08, 5.873], [5.054, 7.368, 13.167], [5.942, 1.275, 8.21], [6.313, 4.695, 11.73], [10.173, 9.781, 5.615], [6.118, 10.464, 9.146], [8.738, 3.546, 5.455], [5.323, 0.026, 10.502], [0.667, 8.96, 8.18], [5.573, 6.14, 12.131], [1.944, 1.222, 11.019], [0.792, 6.116, 15.322], [0.703, 3.408, 10.836], [1.98, 4.248, 21.439], [8.977, 4.242, 21.445], [0.228, 0.107, 21.148], [0.233, 6.832, 22.54], [6.962, 2.992, 18.97], [6.581, 8.397, 16.851], [7.231, 5.357, 21.16], [0.457, 7.803, 18.893], [7.231, 0.108, 21.154], [5.482, 5.688, 22.972], [0.212, 2.828, 20.956], [3.729, 1.579, 22.54], [1.863, 3.666, 15.387], [1.978, 0.439, 22.957], [1.822, 1.472, 17.768], [5.477, 2.876, 22.925], [4.898, 6.664, 18.305], [1.988, 8.132, 22.904], [3.747, 8.081, 20.952], [0.224, 1.58, 22.539], [10.164, 3.168, 16.906], [3.738, 6.834, 22.54], [10.007, 6.34, 17.707], [8.984, 8.129, 22.917], [6.247, 5.538, 15.596], [1.984, 5.692, 22.963], [1.971, 2.878, 22.906], [5.483, 9.493, 21.436], [0.534, 2.594, 18.747], [8.98, 0.434, 22.965], [3.732, 0.108, 21.146], [5.488, 8.13, 22.915], [8.575, 1.642, 16.897], [5.01, 7.131, 16.225], [5.483, 4.243, 21.448], [5.456, 9.358, 19.302], [3.647, 4.935, 18.44], [1.909, 9.286, 19.135], [7.741, 5.971, 14.301], [5.474, 0.433, 22.963], [8.426, 10.219, 16.665], [1.941, 4.053, 19.237], [7.227, 1.58, 22.547], [9.486, 1.381, 18.607], [8.979, 9.493, 21.438], [6.931, 1.097, 18.237], [8.986, 5.686, 22.969], [3.737, 2.829, 20.959], [3.651, 8.627, 16.875], [3.735, 5.356, 21.155], [7.29, 9.529, 18.361], [4.747, 8.814, 12.553], [4.171, 3.148, 17.376], [2.208, 0.479, 15.334], [8.97, 2.877, 22.923], [7.225, 2.826, 20.962], [1.981, 9.498, 21.432], [9.052, 8.971, 19.213], [0.229, 5.354, 21.154], [3.761, 8.218, 18.844], [2.242, 6.719, 18.866], [2.888, 2.194, 16.143], [8.735, 4.022, 19.235], [8.935, 7.293, 15.527], [0.559, 8.42, 16.848], [10.428, 3.612, 14.861], [5.46, 4.212, 19.328], [0.227, 8.079, 20.954], [7.235, 6.834, 22.547], [9.724, 5.89, 11.78], [7.237, 8.078, 20.957], [4.43, 2.803, 14.703], [6.325, 7.656, 14.215], [5.755, 0.023, 12.488], [9.602, 10.294, 13.948], [7.33, 3.345, 16.995], [8.906, 4.773, 15.289], [2.561, 5.564, 14.95], [1.037, 0.242, 13.782], [8.864, 2.137, 14.692], [8.77, 7.087, 12.929], [3.249, 9.987, 11.178], [7.898, 9.076, 14.98], [1.967, 9.862, 16.964], [3.683, 5.526, 16.515], [0.66, 2.192, 13.363], [8.879, 4.748, 17.371], [5.523, 3.81, 16.068]]}, "structure_after_r2SCAN": {"cell_angstrom": [10.5, 10.5, 28.0], "elements": "O O O O O O Si Si Si O O O Si O Si Si Si Si O O O O O Si O O O Si O O Si O O O Si O O O Si O O Si O O O O O Si Si O Si O O O O O Si O O Si O Si O Si Si Si O O Si O O O O Hf Hf O Hf Hf O O Hf O O O Hf O O O O O O O Hf O Hf O O O O O Hf Hf O O O Hf Hf Hf O Hf O Hf O O O Hf O Hf O O O O O Hf O O O O O Hf O O Hf O Hf O O O Hf O O Hf Hf O O O Mg O O O Mg Mg O O Y Y Mg O O Mg Mg", "tags": "11001100000011010001100001110101101101101100000100001011100001010101011112222112122221212122212121222122211211112112121221211112221211111111221211111111111111111", "positions_angstrom": [[0.492, 7.162, 11.32], [0.346, 4.499, 12.963], [2.245, 6.961, 5.815], [9.739, 0.756, 5.028], [4.081, 1.011, 12.605], [7.674, 10.388, 9.525], [4.377, 3.445, 6.596], [8.325, 4.834, 6.377], [2.793, 5.748, 6.744], [3.972, 4.904, 5.964], [1.731, 2.239, 8.667], [9.006, 8.667, 5.356], [10.27, 6.719, 16.194], [3.836, 6.6, 14.164], [6.05, 4.673, 8.605], [8.513, 0.794, 13.495], [5.438, 9.182, 6.433], [8.047, 7.608, 6.153], [8.058, 1.578, 6.799], [2.776, 3.419, 12.595], [3.773, 8.056, 10.12], [2.16, 9.079, 7.566], [0.265, 2.458, 6.605], [9.608, 6.411, 8.388], [4.755, 3.789, 8.157], [6.503, 4.232, 10.093], [1.375, 9.357, 12.322], [0.384, 8.75, 11.221], [3.973, 8.956, 5.758], [9.959, 1.186, 9.716], [6.451, 1.424, 6.677], [7.664, 4.655, 12.436], [5.361, 3.345, 12.29], [10.213, 9.863, 7.236], [8.865, 0.315, 10.554], [8.463, 1.192, 11.881], [1.187, 9.284, 5.158], [5.685, 6.276, 8.949], [4.131, 2.555, 13.028], [9.506, 5.06, 7.49], [9.179, 5.947, 9.848], [1.184, 3.189, 12.337], [5.422, 9.258, 8.076], [1.712, 4.614, 7.215], [3.032, 2.526, 6.483], [6.487, 8.022, 6.026], [5.645, 2.652, 5.965], [4.372, 7.146, 9.062], [9.346, 2.083, 5.939], [3.34, 6.514, 8.056], [2.411, 8.58, 6.03], [6.914, 4.845, 7.224], [7.032, 0.152, 13.753], [8.411, 7.38, 7.762], [0.964, 9.3, 9.74], [9.392, 9.385, 11.119], [0.897, 1.913, 10.01], [0.404, 7.352, 8.159], [8.251, 6.157, 5.44], [1.647, 2.975, 7.238], [6.047, 0.08, 5.873], [4.932, 7.196, 13.118], [5.942, 1.275, 8.21], [6.213, 4.578, 11.691], [10.173, 9.781, 5.615], [6.091, 10.449, 9.142], [8.738, 3.546, 5.455], [5.291, -0.038, 10.492], [0.667, 8.96, 8.18], [5.423, 6.0, 12.022], [1.869, 1.164, 10.992], [0.652, 5.718, 15.311], [0.611, 3.331, 10.803], [1.84, 3.888, 21.36], [8.837, 3.882, 21.366], [0.088, -0.254, 21.069], [0.093, 6.471, 22.462], [6.789, 2.674, 18.893], [6.478, 8.126, 16.739], [7.091, 4.997, 21.082], [0.328, 7.491, 18.831], [7.091, -0.252, 21.076], [5.342, 5.328, 22.893], [0.072, 2.468, 20.878], [3.589, 1.218, 22.461], [1.787, 3.37, 15.374], [1.838, 0.078, 22.879], [1.716, 1.191, 17.694], [5.336, 2.516, 22.846], [4.784, 6.389, 18.231], [1.848, 7.771, 22.825], [3.607, 7.72, 20.873], [0.084, 1.22, 22.461], [10.054, 2.915, 16.861], [3.598, 6.473, 22.461], [9.869, 6.035, 17.653], [8.844, 7.768, 22.839], [6.146, 5.311, 15.524], [1.844, 5.331, 22.885], [1.831, 2.518, 22.828], [5.343, 9.133, 21.357], [0.406, 2.291, 18.683], [8.84, 0.073, 22.886], [3.592, -0.252, 21.067], [5.348, 7.77, 22.836], [8.465, 1.366, 16.834], [4.892, 6.888, 16.178], [5.342, 3.882, 21.369], [5.337, 9.04, 19.211], [3.523, 4.652, 18.391], [1.77, 8.97, 19.056], [7.641, 5.749, 14.282], [5.334, 0.073, 22.884], [8.311, 9.951, 16.561], [1.83, 3.73, 19.159], [7.087, 1.219, 22.468], [9.424, 1.013, 18.488], [8.839, 9.132, 21.359], [6.823, 0.79, 18.154], [8.846, 5.326, 22.89], [3.597, 2.469, 20.88], [3.535, 8.35, 16.807], [3.595, 4.995, 21.076], [7.171, 9.228, 18.268], [4.625, 8.664, 12.546], [4.096, 2.841, 17.337], [2.154, 0.205, 15.272], [8.83, 2.516, 22.844], [7.085, 2.466, 20.883], [1.841, 9.137, 21.353], [8.923, 8.634, 19.112], [0.089, 4.994, 21.076], [3.63, 7.923, 18.784], [2.128, 6.4, 18.782], [2.82, 1.906, 16.111], [8.6, 3.648, 19.163], [8.846, 7.04, 15.478], [0.486, 8.086, 16.757], [10.351, 3.449, 14.865], [5.33, 3.936, 19.262], [0.087, 7.719, 20.876], [7.095, 6.473, 22.468], [9.665, 5.795, 11.77], [7.097, 7.717, 20.878], [4.34, 2.624, 14.64], [6.232, 7.437, 14.121], [5.649, -0.137, 12.487], [9.541, 10.102, 13.859], [7.19, 3.066, 16.935], [8.75, 4.518, 15.263], [2.484, 5.28, 14.899], [0.954, 0.096, 13.762], [8.796, 1.929, 14.653], [8.708, 6.953, 12.925], [3.179, 9.934, 11.166], [7.848, 8.833, 14.854], [1.858, 9.568, 16.893], [3.616, 5.218, 16.441], [0.568, 2.051, 13.315], [8.718, 4.451, 17.344], [5.397, 3.606, 16.031]]}, "run_times": ["melt and quench of 2 cells with the learned potential PET-MAD, 64 runs (161 atoms): 2,203 to 5,291 s each on 4 vCPUs (AMD EPYC, Intel Xeon).", "r²SCAN relaxation, 128 runs (161 atoms): 107 to 1,640 s each on 16 vCPUs (AMD EPYC, Intel Xeon).", "HSE06 single point, 4 runs (161 atoms): 355 to 599 s each on 16 vCPUs (AMD EPYC)."]}